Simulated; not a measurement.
{"formula": "Sr2LaPd9", "space_group": "P6_3/mmc", "property": "electric field gradients and quadrupole couplings", "method": {"name": "r²SCAN", "program": "our DFT code", "known_error": "In our tests on 74 crystals, 83 quadrupole couplings of various elements lay typically 10% from the measured ones, and within 25% four times in five, though small ones can be far off."}, "notes": ["The gradients are for atoms at rest. Vzz is the tensor's principal value of largest size. A coupling is the size of eQVzz/h, for the isotope's tabulated quadrupole moment Q (Stone, IAEA, INDC(NDS)-0833, 2021). A site's number counts its element's sites in the structure's order."], "caution": "Some of these results are doubtful; see the notes after them.", "values": {"sites": {"Sr": {"Vzz_1e21_V_per_m2": 0.57, "asymmetry": 0.0, "isotope": "87Sr", "quadrupole_coupling_size_MHz": 4.21, "highest_NQR_line_MHz": 0.701}, "La": {"Vzz_1e21_V_per_m2": 12.9, "asymmetry": 0.0, "Vzz_axis": "along c", "isotope": "139La", "quadrupole_coupling_size_MHz": 64.2, "highest_NQR_line_MHz": 13.8}, "Pd1": {"Vzz_1e21_V_per_m2": -8.86, "asymmetry": 0.0, "isotope": "105Pd", "quadrupole_coupling_size_MHz": 141, "highest_NQR_line_MHz": 42.4}, "Pd2": {"Vzz_1e21_V_per_m2": -7.13, "asymmetry": 0.0, "isotope": "105Pd", "quadrupole_coupling_size_MHz": 114, "highest_NQR_line_MHz": 34.1}, "Pd3": {"Vzz_1e21_V_per_m2": -8.29, "asymmetry": 0.0, "isotope": "105Pd", "quadrupole_coupling_size_MHz": 132, "highest_NQR_line_MHz": 39.7}, "Pd4": {"Vzz_1e21_V_per_m2": -8.61, "asymmetry": 0.8, "isotope": "105Pd", "quadrupole_coupling_size_MHz": 137, "highest_NQR_line_MHz": 37.6}}}, "structure": {"cell": {"a": 5.424, "c": 18.131}, "sites": [["Sr", "4f", "1/3", "2/3", 0.0393], ["La", "2c", "1/3", "2/3", 0.25], ["Pd", "2a", 0, 0, 0], ["Pd", "2b", 0, 0, 0.25], ["Pd", "2d", "1/3", "2/3", 0.75], ["Pd", "12k", 0.1673, 0.3346, 0.6258]], "relaxed_in": "r²SCAN", "starting_structure": "a calculated one from the Alexandria database"}, "ground_state": {"method": "r²SCAN", "program": "our DFT code", "energy_above_hull_meV_per_atom": 4, "magnetic_order": "none"}, "notes_on_the_results": {"notes": ["The gradient at Pd1, Pd2, Pd3 and Pd4 is what is left of large parts that cancel. In our repeats of gradients over 0.3 × 10²¹ V/m² that passed our other checks, our DFT code's and VASP's sizes differed by over a quarter at 3 of 36 sites of Pd and 12 of 55 of Pt.", "At Sr, Pd1, Pd2, Pd3 and Pd4, a coarser mesh of k-points may change the gradient by up to a quarter, or by 0.04 × 10²¹ V/m² where it is small."]}, "run_times": {"this_property": ["Our DFT code, r²SCAN single point with electric field gradients, 2 runs (24 atoms): 20 s (576 k-points) and 21 s (243 k-points) on 16 vCPUs."]}}